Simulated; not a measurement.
{"material": "amorphous Ga₀.₈La₀.₂O₁.₅ on GaN", "family": "amorphous insulators on GaN and silicon carbide", "design": {"channel": "GaN", "host": "Ga", "guest": "La", "share": 0.2, "nitrogen": 0}, "what": "one periodic stack of amorphous Ga₀.₈La₀.₂O₁.₅ and GaN(0001), with two interfaces", "formula": "Ga160La10H18N120O84", "method": "Quenched from the melt with the learned potential PET-MAD, and partly relaxed in r²SCAN with the channel's inner planes held. The barriers use this stack's line-up, HSE06 edges for the channel, and dielectric-dependent PBE0 edges for the vibrating glass. The channel is two mirrored halves, whose backs are capped with hydrogen and face each other across a gap.", "check_against_measurements": {"summary": "Barriers for holes were compared with 18 photoemission values from three groups, mostly of simple oxides on GaN. A change of insulator within one group's values was 0.63 eV off, against 1.03 eV for predicting no change, but among the metal oxides alone it was hardly better than predicting no change. Barriers for electrons failed the same check (1.6 eV off, no better than no change), and oxynitrides, the interface's own dipole and the other properties are unchecked.", "properties": {"barrier for holes": {"bar": "missed, with an error in a change of 0.63 eV, where 0.5 was allowed and predicting no change gives 1.03", "least_change_taken_as_resolved": "0.65 eV"}}, "failed": {"barrier for electrons": "an error in a change of 1.63 eV, against a bar of 0.50 and 1.60 for predicting no change"}}, "known_limit": "Against 12 measured cases on GaN and SiC, ten of this method's conduction edges were within about 0.8 eV, as often high as low. MgO's was about 3 eV too low, and that of an oxide of Al and Ti 1.5 eV too high. So a change in the barrier for electrons between insulators was no better than predicting none.", "caveats": ["By our own rule, a cell is partly crystallised if its cations' strongest Bragg peak is over half a perfect crystal's. Glassy ones have 0.15 to 0.4 of it, and some lie between.", "The hybrid's gaps of these glasses can miss those of real films by about 2 eV either way. Silica's is 9.9 eV against a measured 8.9 (Afanas'ev and Stesmans, 2000), and MgO's barriers on GaN are 2.3 eV for holes and 0.1 for electrons, against a measured 1.2 and 2.8 (Supardan and colleagues, 2019)."], "against_photoemission": "This very pair wasn't compared. In the check's Ga₂O₃ on GaN, the insulator's conduction edge over the channel's valence edge is 0.38 eV below one group's measured value, and the barrier for holes is within 0.1 eV of one group's measured value. This design may miss by another amount.", "quench_ps": 13.8, "partly_crystallised": false, "strongest_bragg_peak_of_the_cations": 0.149, "barriers_ev": {"electrons": 1.088, "holes": 0.813}, "r2scan_gap_at_one_k_point_ev": 1.989, "largest_force_left_ev_angstrom": 0.197, "structure_from_learned_potential": {"lattice_angstrom": [[9.567, 5.524, 0.0], [-9.567, 5.524, 0.0], [0.0, 0.0, 48.098]], "sites_fractional": [["Ga", 0.0036, 0.506, 0.5814], ["Ga", 0.1709, 0.8376, 0.5818], ["Ga", 0.9937, 0.9912, 0.5856], ["Ga", 0.1649, 0.3342, 0.5818], ["Ga", 0.3335, 0.6718, 0.5833], ["Ga", 0.3349, 0.1752, 0.5848], ["Ga", 0.5034, 0.503, 0.5814], ["Ga", 0.6626, 0.8345, 0.5822], ["Ga", 0.5061, 0.0033, 0.5828], ["Ga", 0.6672, 0.3306, 0.5806], ["Ga", 0.8319, 0.6627, 0.5832], ["Ga", 0.8348, 0.1712, 0.5822], ["N", 0.1694, 0.6712, 0.5688], ["N", 0.3384, 0.0088, 0.5711], ["N", 0.1607, 0.1618, 0.5716], ["N", 0.3344, 0.503, 0.5706], ["N", 0.498, 0.8335, 0.5688], ["N", 0.4995, 0.3344, 0.5691], ["N", 0.6696, 0.6698, 0.5699], ["N", 0.8345, 0.001, 0.571], ["N", 0.6691, 0.1671, 0.5682], ["N", 0.8345, 0.5006, 0.5692], ["N", 0.9981, 0.8309, 0.5705], ["N", 0.0026, 0.338, 0.5689], ["Ga", 0.1674, 0.6673, 0.5287], ["Ga", 0.3348, 0.0019, 0.5298], ["Ga", 0.1656, 0.1651, 0.53], ["Ga", 0.3335, 0.501, 0.5294], ["Ga", 0.4995, 0.8333, 0.5289], ["Ga", 0.4993, 0.3327, 0.5289], ["Ga", 0.6674, 0.6673, 0.5291], ["Ga", 0.8341, 0.0002, 0.5298], ["Ga", 0.6669, 0.1663, 0.5285], ["Ga", 0.8337, 0.5004, 0.5288], ["Ga", 0.9995, 0.8332, 0.5295], ["Ga", 0.0001, 0.3339, 0.5287], ["N", 0.0, 0.5, 0.516], ["N", 0.1667, 0.8333, 0.516], ["N", 0.0, 0.0, 0.516], ["N", 0.1667, 0.3333, 0.516], ["N", 0.3333, 0.6667, 0.516], ["N", 0.3333, 0.1667, 0.516], ["N", 0.5, 0.5, 0.516], ["N", 0.6667, 0.8333, 0.516], ["N", 0.5, 0.0, 0.516], ["N", 0.6667, 0.3333, 0.516], ["N", 0.8333, 0.6667, 0.516], ["N", 0.8333, 0.1667, 0.516], ["Ga", 0.0, 0.5, 0.4753], ["Ga", 0.1667, 0.8333, 0.4753], ["Ga", 0.0, 0.0, 0.4753], ["Ga", 0.1667, 0.3333, 0.4753], ["Ga", 0.3333, 0.6667, 0.4753], ["Ga", 0.3333, 0.1667, 0.4753], ["Ga", 0.5, 0.5, 0.4753], ["Ga", 0.6667, 0.8333, 0.4753], ["Ga", 0.5, 0.0, 0.4753], ["Ga", 0.6667, 0.3333, 0.4753], ["Ga", 0.8333, 0.6667, 0.4753], ["Ga", 0.8333, 0.1667, 0.4753], ["N", 0.1667, 0.6667, 0.462], ["N", 0.3333, 1.0, 0.462], ["N", 0.1667, 0.1667, 0.462], ["N", 0.3333, 0.5, 0.462], ["N", 0.5, 0.8333, 0.462], ["N", 0.5, 0.3333, 0.462], ["N", 0.6667, 0.6667, 0.462], ["N", 0.8333, 1.0, 0.462], ["N", 0.6667, 0.1667, 0.462], ["N", 0.8333, 0.5, 0.462], ["N", 0.0, 0.8333, 0.462], ["N", 1.0, 0.3333, 0.462], ["Ga", 0.1667, 0.6667, 0.4213], ["Ga", 0.3333, 1.0, 0.4213], ["Ga", 0.1667, 0.1667, 0.4213], ["Ga", 0.3333, 0.5, 0.4213], ["Ga", 0.5, 0.8333, 0.4213], ["Ga", 0.5, 0.3333, 0.4213], ["Ga", 0.6667, 0.6667, 0.4213], ["Ga", 0.8333, 1.0, 0.4213], ["Ga", 0.6667, 0.1667, 0.4213], ["Ga", 0.8333, 0.5, 0.4213], ["Ga", 0.0, 0.8333, 0.4213], ["Ga", 1.0, 0.3333, 0.4213], ["N", 0.0, 0.5, 0.408], ["N", 0.1667, 0.8333, 0.408], ["N", 0.0, 0.0, 0.408], ["N", 0.1667, 0.3333, 0.408], ["N", 0.3333, 0.6667, 0.408], ["N", 0.3333, 0.1667, 0.408], ["N", 0.5, 0.5, 0.408], ["N", 0.6667, 0.8333, 0.408], ["N", 0.5, 0.0, 0.408], ["N", 0.6667, 0.3333, 0.408], ["N", 0.8333, 0.6667, 0.408], ["N", 0.8333, 0.1667, 0.408], ["Ga", 0.0, 0.5, 0.3673], ["Ga", 0.1667, 0.8333, 0.3673], ["Ga", 0.0, 0.0, 0.3673], ["Ga", 0.1667, 0.3333, 0.3673], ["Ga", 0.3333, 0.6667, 0.3673], ["Ga", 0.3333, 0.1667, 0.3673], ["Ga", 0.5, 0.5, 0.3673], ["Ga", 0.6667, 0.8333, 0.3673], ["Ga", 0.5, 0.0, 0.3673], ["Ga", 0.6667, 0.3333, 0.3673], ["Ga", 0.8333, 0.6667, 0.3673], ["Ga", 0.8333, 0.1667, 0.3673], ["N", 0.1667, 0.6667, 0.354], ["N", 0.3333, 1.0, 0.354], ["N", 0.1667, 0.1667, 0.354], ["N", 0.3333, 0.5, 0.354], ["N", 0.5, 0.8333, 0.354], ["N", 0.5, 0.3333, 0.354], ["N", 0.6667, 0.6667, 0.354], ["N", 0.8333, 1.0, 0.354], ["N", 0.6667, 0.1667, 0.354], ["N", 0.8333, 0.5, 0.354], ["N", 0.0, 0.8333, 0.354], ["N", 1.0, 0.3333, 0.354], ["H", 0.3333, 1.0, 0.3328], ["H", 0.1667, 0.1667, 0.3328], ["H", 0.3333, 0.5, 0.3328], ["H", 0.5, 0.8333, 0.3328], ["H", 0.6667, 0.6667, 0.3328], ["H", 0.6667, 0.1667, 0.3328], ["H", 0.8333, 0.5, 0.3328], ["H", 0.0, 0.8333, 0.3328], ["H", 1.0, 0.3333, 0.3328], ["Ga", 0.9954, 0.4912, 0.9997], ["Ga", 0.1645, 0.8235, 0.9985], ["Ga", 0.0029, 0.9941, 0.002], ["Ga", 0.1662, 0.3274, 0.0019], ["Ga", 0.3332, 0.6572, 0.0008], ["Ga", 0.3309, 0.1632, 0.999], ["Ga", 0.5041, 0.4973, 0.9994], ["Ga", 0.6661, 0.8294, 0.9998], ["Ga", 0.4987, 0.9987, 0.0007], ["Ga", 0.6645, 0.3254, 0.9999], ["Ga", 0.834, 0.6651, 0.9999], ["Ga", 0.8326, 0.1572, 0.9999], ["N", 0.1644, 0.6576, 0.0126], ["N", 0.328, 0.9944, 0.0125], ["N", 0.168, 0.163, 0.0143], ["N", 0.3359, 0.4934, 0.0139], ["N", 0.4983, 0.8297, 0.0128], ["N", 0.4995, 0.3281, 0.0127], ["N", 0.6674, 0.6647, 0.0136], ["N", 0.834, 0.9939, 0.0134], ["N", 0.6682, 0.1614, 0.0139], ["N", 0.8307, 0.4951, 0.0124], ["N", 0.0022, 0.8267, 0.014], ["N", 0.9974, 0.3273, 0.0132], ["Ga", 0.1663, 0.6658, 0.0536], ["Ga", 0.332, 0.9992, 0.0534], ["Ga", 0.1675, 0.1663, 0.0545], ["Ga", 0.3343, 0.4994, 0.0542], ["Ga", 0.5001, 0.8331, 0.0538], ["Ga", 0.4998, 0.3327, 0.0535], ["Ga", 0.6669, 0.6666, 0.0539], ["Ga", 0.8332, 0.9993, 0.054], ["Ga", 0.6671, 0.1662, 0.0541], ["Ga", 0.8329, 0.4995, 0.0536], ["Ga", 0.0006, 0.8321, 0.0541], ["Ga", 0.9994, 0.3326, 0.054], ["N", 0.0, 0.5, 0.0673], ["N", 0.1667, 0.8333, 0.0673], ["N", 0.0, 0.0, 0.0673], ["N", 0.1667, 0.3333, 0.0673], ["N", 0.3333, 0.6667, 0.0673], ["N", 0.3333, 0.1667, 0.0673], ["N", 0.5, 0.5, 0.0673], ["N", 0.6667, 0.8333, 0.0673], ["N", 0.5, 0.0, 0.0673], ["N", 0.6667, 0.3333, 0.0673], ["N", 0.8333, 0.6667, 0.0673], ["N", 0.8333, 0.1667, 0.0673], ["Ga", 0.0, 0.5, 0.108], ["Ga", 0.1667, 0.8333, 0.108], ["Ga", 0.0, 0.0, 0.108], ["Ga", 0.1667, 0.3333, 0.108], ["Ga", 0.3333, 0.6667, 0.108], ["Ga", 0.3333, 0.1667, 0.108], ["Ga", 0.5, 0.5, 0.108], ["Ga", 0.6667, 0.8333, 0.108], ["Ga", 0.5, 0.0, 0.108], ["Ga", 0.6667, 0.3333, 0.108], ["Ga", 0.8333, 0.6667, 0.108], ["Ga", 0.8333, 0.1667, 0.108], ["N", 0.1667, 0.6667, 0.1213], ["N", 0.3333, 1.0, 0.1213], ["N", 0.1667, 0.1667, 0.1213], ["N", 0.3333, 0.5, 0.1213], ["N", 0.5, 0.8333, 0.1213], ["N", 0.5, 0.3333, 0.1213], ["N", 0.6667, 0.6667, 0.1213], ["N", 0.8333, 1.0, 0.1213], ["N", 0.6667, 0.1667, 0.1213], ["N", 0.8333, 0.5, 0.1213], ["N", 0.0, 0.8333, 0.1213], ["N", 1.0, 0.3333, 0.1213], ["Ga", 0.1667, 0.6667, 0.162], ["Ga", 0.3333, 1.0, 0.162], ["Ga", 0.1667, 0.1667, 0.162], ["Ga", 0.3333, 0.5, 0.162], ["Ga", 0.5, 0.8333, 0.162], ["Ga", 0.5, 0.3333, 0.162], ["Ga", 0.6667, 0.6667, 0.162], ["Ga", 0.8333, 1.0, 0.162], ["Ga", 0.6667, 0.1667, 0.162], ["Ga", 0.8333, 0.5, 0.162], ["Ga", 0.0, 0.8333, 0.162], ["Ga", 1.0, 0.3333, 0.162], ["N", 0.0, 0.5, 0.1753], ["N", 0.1667, 0.8333, 0.1753], ["N", 0.0, 0.0, 0.1753], ["N", 0.1667, 0.3333, 0.1753], ["N", 0.3333, 0.6667, 0.1753], ["N", 0.3333, 0.1667, 0.1753], ["N", 0.5, 0.5, 0.1753], ["N", 0.6667, 0.8333, 0.1753], ["N", 0.5, 0.0, 0.1753], ["N", 0.6667, 0.3333, 0.1753], ["N", 0.8333, 0.6667, 0.1753], ["N", 0.8333, 0.1667, 0.1753], ["Ga", 0.0, 0.5, 0.216], ["Ga", 0.1667, 0.8333, 0.216], ["Ga", 0.0, 0.0, 0.216], ["Ga", 0.1667, 0.3333, 0.216], ["Ga", 0.3333, 0.6667, 0.216], ["Ga", 0.3333, 0.1667, 0.216], ["Ga", 0.5, 0.5, 0.216], ["Ga", 0.6667, 0.8333, 0.216], ["Ga", 0.5, 0.0, 0.216], ["Ga", 0.6667, 0.3333, 0.216], ["Ga", 0.8333, 0.6667, 0.216], ["Ga", 0.8333, 0.1667, 0.216], ["N", 0.1667, 0.6667, 0.2293], ["N", 0.3333, 1.0, 0.2293], ["N", 0.1667, 0.1667, 0.2293], ["N", 0.3333, 0.5, 0.2293], ["N", 0.5, 0.8333, 0.2293], ["N", 0.5, 0.3333, 0.2293], ["N", 0.6667, 0.6667, 0.2293], ["N", 0.8333, 1.0, 0.2293], ["N", 0.6667, 0.1667, 0.2293], ["N", 0.8333, 0.5, 0.2293], ["N", 0.0, 0.8333, 0.2293], ["N", 1.0, 0.3333, 0.2293], ["H", 0.3333, 1.0, 0.2505], ["H", 0.1667, 0.1667, 0.2505], ["H", 0.3333, 0.5, 0.2505], ["H", 0.5, 0.8333, 0.2505], ["H", 0.6667, 0.6667, 0.2505], ["H", 0.6667, 0.1667, 0.2505], ["H", 0.8333, 0.5, 0.2505], ["H", 0.0, 0.8333, 0.2505], ["H", 1.0, 0.3333, 0.2505], ["O", 0.0275, 0.6092, 0.8455], ["Ga", 0.9862, 0.6912, 0.8778], ["La", 0.6771, 0.1806, 0.6544], ["O", 0.5446, 0.5262, 0.9619], ["O", 0.8956, 0.2147, 0.7184], ["O", 0.0303, 0.9982, 0.9645], ["O", 0.8292, 0.1484, 0.9608], ["O", 0.0899, 0.8558, 0.8059], ["O", 0.6134, 0.0583, 0.8173], ["O", 0.0577, 0.7534, 0.6661], ["O", 0.3316, 0.6355, 0.9628], ["O", 0.1675, 0.3496, 0.6211], ["Ga", 0.8678, 0.6048, 0.7308], ["O", 0.7776, 0.7779, 0.6672], ["La", 0.5279, 0.8709, 0.7495], ["O", 0.577, 0.2234, 0.8628], ["O", 0.7864, 0.5071, 0.8717], ["Ga", 0.342, 0.4401, 0.7284], ["O", 0.3097, 0.3899, 0.9173], ["Ga", 0.2814, 0.9989, 0.8926], ["Ga", 0.1056, 0.9735, 0.7199], ["O", 0.1686, 0.838, 0.6197], ["O", 0.7104, 0.3725, 0.7299], ["Ga", 0.4029, 0.968, 0.7002], ["O", 0.7302, 0.1339, 0.7636], ["La", 0.6575, 0.0561, 0.8689], ["O", 0.8575, 0.8589, 0.9224], ["Ga", 0.9565, 0.2184, 0.839], ["Ga", 0.4881, 0.845, 0.6405], ["Ga", 0.7055, 0.7058, 0.9426], ["O", 0.1468, 0.0802, 0.7507], ["Ga", 0.7948, 0.9187, 0.6426], ["Ga", 0.0069, 0.8406, 0.9406], ["O", 0.5199, 0.7651, 0.8545], ["O", 0.7756, 0.2749, 0.9089], ["Ga", 0.725, 0.215, 0.7311], ["La", 0.4707, 0.8384, 0.933], ["O", 0.0247, 0.0348, 0.6935], ["O", 0.3196, 0.5339, 0.8214], ["O", 0.4701, 0.6281, 0.7179], ["O", 0.7601, 0.3849, 0.8061], ["Ga", 0.3334, 0.3739, 0.6372], ["O", 0.0334, 0.5212, 0.6199], ["O", 0.6616, 0.3232, 0.6183], ["O", 0.124, 0.2682, 0.8536], ["O", 0.5508, 0.0111, 0.6194], ["O", 0.1901, 0.5714, 0.9166], ["O", 0.9376, 0.3455, 0.6685], ["Ga", 0.7544, 0.2106, 0.7997], ["O", 0.8449, 0.6283, 0.7676], ["O", 0.6431, 0.831, 0.6202], ["O", 0.9887, 0.5369, 0.7166], ["Ga", 0.8365, 0.0146, 0.9345], ["O", 0.8741, 0.9187, 0.7808], ["O", 0.4046, 0.9542, 0.6621], ["Ga", 0.401, 0.5124, 0.7896], ["Ga", 0.6743, 0.3427, 0.8916], ["O", 0.6668, 0.836, 0.9609], ["O", 0.1854, 0.8388, 0.8705], ["Ga", 0.0832, 0.6239, 0.9379], ["O", 0.9593, 0.9354, 0.6259], ["O", 0.4356, 0.0217, 0.911], ["O", 0.3316, 0.7037, 0.6216], ["Ga", 0.6448, 0.4608, 0.6359], ["O", 0.5899, 0.0831, 0.708], ["Ga", 0.8153, 0.2964, 0.9454], ["O", 0.8475, 0.29, 0.8506], ["Ga", 0.0184, 0.3957, 0.7026], ["O", 0.1395, 0.7871, 0.9598], ["O", 0.4347, 0.0142, 0.767], ["O", 0.8457, 0.6927, 0.962], ["O", 0.3196, 0.2044, 0.6236], ["O", 0.3374, 0.1794, 0.9595], ["O", 0.1538, 0.9961, 0.9188], ["Ga", 0.6496, 0.7303, 0.6986], ["O", 0.9741, 0.4638, 0.9599], ["O", 0.0318, 0.7825, 0.7219], ["La", 0.2957, 0.4664, 0.8689], ["Ga", 0.1561, 0.791, 0.8323], ["Ga", 0.7041, 0.5098, 0.7921], ["Ga", 0.3463, 0.599, 0.6844], ["Ga", 0.4332, 0.2453, 0.8487], ["O", 0.8575, 0.2039, 0.6194], ["O", 0.3329, 0.8329, 0.8191], ["O", 0.8459, 0.0393, 0.8529], ["O", 0.1679, 0.3144, 0.9636], ["O", 0.5207, 0.4391, 0.7844], ["O", 0.3609, 0.4483, 0.6706], ["La", 0.0277, 0.0365, 0.8782], ["Ga", 0.1334, 0.7074, 0.7029], ["O", 0.8084, 0.6234, 0.6226], ["O", 0.6005, 0.6124, 0.9106], ["O", 0.4852, 0.0064, 0.9628], ["O", 0.2005, 0.4543, 0.7104], ["O", 0.2789, 0.1309, 0.8699], ["La", 0.9713, 0.1264, 0.7653], ["Ga", 0.8525, 0.4506, 0.8409], ["O", 0.77, 0.6525, 0.8175], ["O", 0.5074, 0.4905, 0.6201], ["O", 0.0134, 0.1465, 0.9194], ["O", 0.9885, 0.6828, 0.9156], ["Ga", 0.2373, 0.4716, 0.9416], ["Ga", 0.4273, 0.7306, 0.8218], ["Ga", 0.1634, 0.6866, 0.6388], ["O", 0.6824, 0.9659, 0.9114], ["O", 0.7177, 0.6043, 0.7105], ["Ga", 0.5993, 0.4133, 0.7057], ["O", 0.6588, 0.2925, 0.9617], ["O", 0.2758, 0.3865, 0.7641], ["O", 0.6183, 0.3736, 0.6696], ["Ga", 0.0112, 0.3543, 0.6348], ["O", 0.7854, 0.0421, 0.6656], ["O", 0.9362, 0.2409, 0.8019], ["Ga", 0.4881, 0.4395, 0.9278], ["Ga", 0.9115, 0.7893, 0.7944], ["La", 0.3752, 0.1981, 0.7642], ["O", 0.2783, 0.034, 0.7019], ["La", 0.6798, 0.6727, 0.8619], ["Ga", 0.9106, 0.7533, 0.6493], ["O", 0.1998, 0.6328, 0.6732], ["O", 0.5307, 0.3086, 0.9162], ["O", 0.3171, 0.8003, 0.7187], ["O", 0.9151, 0.7998, 0.8661], ["O", 0.4847, 0.7122, 0.7852], ["Ga", 0.4826, 0.1552, 0.9425], ["Ga", 0.8647, 0.0446, 0.699], ["Ga", 0.4386, 0.0174, 0.8054], ["La", 0.2207, 0.015, 0.6542], ["O", 0.5124, 0.7606, 0.6723], ["Ga", 0.1577, 0.1544, 0.9427], ["O", 0.4279, 0.3366, 0.7218], ["O", 0.4746, 0.4278, 0.8549], ["O", 0.3995, 0.1579, 0.8136], ["O", 0.7288, 0.8968, 0.7197]]}, "structure_after_r2scan": {"lattice_angstrom": [[9.567, 5.524, 0.0], [-9.567, 5.524, 0.0], [0.0, 0.0, 48.098]], "sites_fractional": [["Ga", 0.0038, 0.5074, 0.5816], ["Ga", 0.1717, 0.8404, 0.5828], ["Ga", 0.9956, 0.996, 0.5857], ["Ga", 0.164, 0.335, 0.5824], ["Ga", 0.3338, 0.6709, 0.5823], ["Ga", 0.3353, 0.179, 0.5855], ["Ga", 0.5043, 0.5048, 0.5815], ["Ga", 0.6669, 0.8368, 0.5814], ["Ga", 0.5041, 0.0035, 0.5845], ["Ga", 0.668, 0.3338, 0.582], ["Ga", 0.8336, 0.6668, 0.5844], ["Ga", 0.8363, 0.1688, 0.5826], ["N", 0.1698, 0.6732, 0.5688], ["N", 0.3389, 0.0116, 0.5716], ["N", 0.1619, 0.1648, 0.5713], ["N", 0.3344, 0.5024, 0.5702], ["N", 0.4999, 0.836, 0.5691], ["N", 0.5011, 0.3364, 0.5694], ["N", 0.6709, 0.6709, 0.5697], ["N", 0.8365, 0.002, 0.5698], ["N", 0.6697, 0.1682, 0.5698], ["N", 0.8349, 0.5037, 0.5699], ["N", 0.9992, 0.8338, 0.571], ["N", 0.0009, 0.3383, 0.5692], ["Ga", 0.1672, 0.6678, 0.5288], ["Ga", 0.3349, 0.0025, 0.5303], ["Ga", 0.1657, 0.1655, 0.5301], ["Ga", 0.3333, 0.5005, 0.5293], ["Ga", 0.4998, 0.834, 0.529], ["Ga", 0.4995, 0.3327, 0.5292], ["Ga", 0.6679, 0.6673, 0.5291], ["Ga", 0.8347, 0.0007, 0.5294], ["Ga", 0.6668, 0.1663, 0.5294], ["Ga", 0.8336, 0.5008, 0.5293], ["Ga", 0.9995, 0.8334, 0.5299], ["Ga", 1.0, 0.3339, 0.529], ["N", 0.0, 0.5, 0.516], ["N", 0.1667, 0.8333, 0.516], ["N", 0.0, 0.0, 0.516], ["N", 0.1667, 0.3333, 0.516], ["N", 0.3333, 0.6667, 0.516], ["N", 0.3333, 0.1667, 0.516], ["N", 0.5, 0.5, 0.516], ["N", 0.6667, 0.8333, 0.516], ["N", 0.5, 0.0, 0.516], ["N", 0.6667, 0.3333, 0.516], ["N", 0.8333, 0.6667, 0.516], ["N", 0.8333, 0.1667, 0.516], ["Ga", 0.0, 0.5, 0.4753], ["Ga", 0.1667, 0.8333, 0.4753], ["Ga", 0.0, 0.0, 0.4753], ["Ga", 0.1667, 0.3333, 0.4753], ["Ga", 0.3333, 0.6667, 0.4753], ["Ga", 0.3333, 0.1667, 0.4753], ["Ga", 0.5, 0.5, 0.4753], ["Ga", 0.6667, 0.8333, 0.4753], ["Ga", 0.5, 0.0, 0.4753], ["Ga", 0.6667, 0.3333, 0.4753], ["Ga", 0.8333, 0.6667, 0.4753], ["Ga", 0.8333, 0.1667, 0.4753], ["N", 0.1667, 0.6667, 0.462], ["N", 0.3333, 1.0, 0.462], ["N", 0.1667, 0.1667, 0.462], ["N", 0.3333, 0.5, 0.462], ["N", 0.5, 0.8333, 0.462], ["N", 0.5, 0.3333, 0.462], ["N", 0.6667, 0.6667, 0.462], ["N", 0.8333, 1.0, 0.462], ["N", 0.6667, 0.1667, 0.462], ["N", 0.8333, 0.5, 0.462], ["N", 0.0, 0.8333, 0.462], ["N", 1.0, 0.3333, 0.462], ["Ga", 0.1667, 0.6667, 0.4213], ["Ga", 0.3333, 1.0, 0.4213], ["Ga", 0.1667, 0.1667, 0.4213], ["Ga", 0.3333, 0.5, 0.4213], ["Ga", 0.5, 0.8333, 0.4213], ["Ga", 0.5, 0.3333, 0.4213], ["Ga", 0.6667, 0.6667, 0.4213], ["Ga", 0.8333, 1.0, 0.4213], ["Ga", 0.6667, 0.1667, 0.4213], ["Ga", 0.8333, 0.5, 0.4213], ["Ga", 0.0, 0.8333, 0.4213], ["Ga", 1.0, 0.3333, 0.4213], ["N", 0.0, 0.5, 0.408], ["N", 0.1667, 0.8333, 0.408], ["N", 0.0, 0.0, 0.408], ["N", 0.1667, 0.3333, 0.408], ["N", 0.3333, 0.6667, 0.408], ["N", 0.3333, 0.1667, 0.408], ["N", 0.5, 0.5, 0.408], ["N", 0.6667, 0.8333, 0.408], ["N", 0.5, 0.0, 0.408], ["N", 0.6667, 0.3333, 0.408], ["N", 0.8333, 0.6667, 0.408], ["N", 0.8333, 0.1667, 0.408], ["Ga", 0.0, 0.5, 0.3673], ["Ga", 0.1667, 0.8333, 0.3673], ["Ga", 0.0, 0.0, 0.3673], ["Ga", 0.1667, 0.3333, 0.3673], ["Ga", 0.3333, 0.6667, 0.3673], ["Ga", 0.3333, 0.1667, 0.3673], ["Ga", 0.5, 0.5, 0.3673], ["Ga", 0.6667, 0.8333, 0.3673], ["Ga", 0.5, 0.0, 0.3673], ["Ga", 0.6667, 0.3333, 0.3673], ["Ga", 0.8333, 0.6667, 0.3673], ["Ga", 0.8333, 0.1667, 0.3673], ["N", 0.1667, 0.6667, 0.354], ["N", 0.3333, 1.0, 0.354], ["N", 0.1667, 0.1667, 0.354], ["N", 0.3333, 0.5, 0.354], ["N", 0.5, 0.8333, 0.354], ["N", 0.5, 0.3333, 0.354], ["N", 0.6667, 0.6667, 0.354], ["N", 0.8333, 1.0, 0.354], ["N", 0.6667, 0.1667, 0.354], ["N", 0.8333, 0.5, 0.354], ["N", 0.0, 0.8333, 0.354], ["N", 1.0, 0.3333, 0.354], ["H", 0.3333, 1.0, 0.3328], ["H", 0.1667, 0.1667, 0.3328], ["H", 0.3333, 0.5, 0.3328], ["H", 0.5, 0.8333, 0.3328], ["H", 0.6667, 0.6667, 0.3328], ["H", 0.6667, 0.1667, 0.3328], ["H", 0.8333, 0.5, 0.3328], ["H", 0.0, 0.8333, 0.3328], ["H", 1.0, 0.3333, 0.3328], ["Ga", 0.995, 0.4937, 0.9996], ["Ga", 0.1628, 0.8258, 0.9987], ["Ga", 0.0018, 0.996, 0.0024], ["Ga", 0.1658, 0.3296, 0.0017], ["Ga", 0.3322, 0.6595, 0.0007], ["Ga", 0.3299, 0.1651, 0.999], ["Ga", 0.503, 0.4996, 0.9992], ["Ga", 0.664, 0.8316, 0.0001], ["Ga", 0.4973, 0.0007, 0.0006], ["Ga", 0.6638, 0.3276, 0.9999], ["Ga", 0.8323, 0.6675, 0.0001], ["Ga", 0.8314, 0.1598, 0.9999], ["N", 0.1635, 0.6597, 0.0127], ["N", 0.3268, 0.9964, 0.0127], ["N", 0.1675, 0.1653, 0.0145], ["N", 0.3352, 0.4956, 0.0138], ["N", 0.4966, 0.8318, 0.013], ["N", 0.4989, 0.3304, 0.0127], ["N", 0.6659, 0.6666, 0.0138], ["N", 0.8329, 0.9963, 0.0135], ["N", 0.6671, 0.1632, 0.0139], ["N", 0.8303, 0.4974, 0.0124], ["N", 0.0008, 0.8286, 0.0142], ["N", 0.997, 0.3294, 0.0132], ["Ga", 0.1661, 0.666, 0.0535], ["Ga", 0.3317, 0.9995, 0.0534], ["Ga", 0.1676, 0.1668, 0.0544], ["Ga", 0.3343, 0.4996, 0.054], ["Ga", 0.4997, 0.8334, 0.0537], ["Ga", 0.4997, 0.3331, 0.0534], ["Ga", 0.6666, 0.6668, 0.0539], ["Ga", 0.833, 0.9996, 0.054], ["Ga", 0.6669, 0.1663, 0.054], ["Ga", 0.8328, 0.4999, 0.0534], ["Ga", 0.0004, 0.8323, 0.0541], ["Ga", 0.9994, 0.3329, 0.0538], ["N", 0.0, 0.5, 0.0673], ["N", 0.1667, 0.8333, 0.0673], ["N", 0.0, 0.0, 0.0673], ["N", 0.1667, 0.3333, 0.0673], ["N", 0.3333, 0.6667, 0.0673], ["N", 0.3333, 0.1667, 0.0673], ["N", 0.5, 0.5, 0.0673], ["N", 0.6667, 0.8333, 0.0673], ["N", 0.5, 0.0, 0.0673], ["N", 0.6667, 0.3333, 0.0673], ["N", 0.8333, 0.6667, 0.0673], ["N", 0.8333, 0.1667, 0.0673], ["Ga", 0.0, 0.5, 0.108], ["Ga", 0.1667, 0.8333, 0.108], ["Ga", 0.0, 0.0, 0.108], ["Ga", 0.1667, 0.3333, 0.108], ["Ga", 0.3333, 0.6667, 0.108], ["Ga", 0.3333, 0.1667, 0.108], ["Ga", 0.5, 0.5, 0.108], ["Ga", 0.6667, 0.8333, 0.108], ["Ga", 0.5, 0.0, 0.108], ["Ga", 0.6667, 0.3333, 0.108], ["Ga", 0.8333, 0.6667, 0.108], ["Ga", 0.8333, 0.1667, 0.108], ["N", 0.1667, 0.6667, 0.1213], ["N", 0.3333, 1.0, 0.1213], ["N", 0.1667, 0.1667, 0.1213], ["N", 0.3333, 0.5, 0.1213], ["N", 0.5, 0.8333, 0.1213], ["N", 0.5, 0.3333, 0.1213], ["N", 0.6667, 0.6667, 0.1213], ["N", 0.8333, 1.0, 0.1213], ["N", 0.6667, 0.1667, 0.1213], ["N", 0.8333, 0.5, 0.1213], ["N", 0.0, 0.8333, 0.1213], ["N", 1.0, 0.3333, 0.1213], ["Ga", 0.1667, 0.6667, 0.162], ["Ga", 0.3333, 1.0, 0.162], ["Ga", 0.1667, 0.1667, 0.162], ["Ga", 0.3333, 0.5, 0.162], ["Ga", 0.5, 0.8333, 0.162], ["Ga", 0.5, 0.3333, 0.162], ["Ga", 0.6667, 0.6667, 0.162], ["Ga", 0.8333, 1.0, 0.162], ["Ga", 0.6667, 0.1667, 0.162], ["Ga", 0.8333, 0.5, 0.162], ["Ga", 0.0, 0.8333, 0.162], ["Ga", 1.0, 0.3333, 0.162], ["N", 0.0, 0.5, 0.1753], ["N", 0.1667, 0.8333, 0.1753], ["N", 0.0, 0.0, 0.1753], ["N", 0.1667, 0.3333, 0.1753], ["N", 0.3333, 0.6667, 0.1753], ["N", 0.3333, 0.1667, 0.1753], ["N", 0.5, 0.5, 0.1753], ["N", 0.6667, 0.8333, 0.1753], ["N", 0.5, 0.0, 0.1753], ["N", 0.6667, 0.3333, 0.1753], ["N", 0.8333, 0.6667, 0.1753], ["N", 0.8333, 0.1667, 0.1753], ["Ga", 0.0, 0.5, 0.216], ["Ga", 0.1667, 0.8333, 0.216], ["Ga", 0.0, 0.0, 0.216], ["Ga", 0.1667, 0.3333, 0.216], ["Ga", 0.3333, 0.6667, 0.216], ["Ga", 0.3333, 0.1667, 0.216], ["Ga", 0.5, 0.5, 0.216], ["Ga", 0.6667, 0.8333, 0.216], ["Ga", 0.5, 0.0, 0.216], ["Ga", 0.6667, 0.3333, 0.216], ["Ga", 0.8333, 0.6667, 0.216], ["Ga", 0.8333, 0.1667, 0.216], ["N", 0.1667, 0.6667, 0.2293], ["N", 0.3333, 1.0, 0.2293], ["N", 0.1667, 0.1667, 0.2293], ["N", 0.3333, 0.5, 0.2293], ["N", 0.5, 0.8333, 0.2293], ["N", 0.5, 0.3333, 0.2293], ["N", 0.6667, 0.6667, 0.2293], ["N", 0.8333, 1.0, 0.2293], ["N", 0.6667, 0.1667, 0.2293], ["N", 0.8333, 0.5, 0.2293], ["N", 0.0, 0.8333, 0.2293], ["N", 1.0, 0.3333, 0.2293], ["H", 0.3333, 1.0, 0.2505], ["H", 0.1667, 0.1667, 0.2505], ["H", 0.3333, 0.5, 0.2505], ["H", 0.5, 0.8333, 0.2505], ["H", 0.6667, 0.6667, 0.2505], ["H", 0.6667, 0.1667, 0.2505], ["H", 0.8333, 0.5, 0.2505], ["H", 0.0, 0.8333, 0.2505], ["H", 1.0, 0.3333, 0.2505], ["O", 0.0176, 0.6188, 0.846], ["Ga", 0.9765, 0.6987, 0.8786], ["La", 0.6426, 0.1842, 0.658], ["O", 0.5415, 0.5316, 0.9618], ["O", 0.8765, 0.2441, 0.72], ["O", 0.0311, 0.0029, 0.9651], ["O", 0.828, 0.1548, 0.9609], ["O", 0.0848, 0.8682, 0.8085], ["O", 0.5931, 0.066, 0.8178], ["O", 0.049, 0.7937, 0.6682], ["O", 0.3283, 0.64, 0.9627], ["O", 0.1658, 0.3551, 0.6213], ["Ga", 0.8583, 0.63, 0.7312], ["O", 0.7775, 0.8231, 0.6674], ["La", 0.4946, 0.8932, 0.7489], ["O", 0.5677, 0.2374, 0.8636], ["O", 0.7794, 0.5224, 0.8731], ["Ga", 0.3329, 0.4706, 0.7298], ["O", 0.3088, 0.4049, 0.9164], ["Ga", 0.2771, 0.0069, 0.893], ["Ga", 0.08, 0.9991, 0.7219], ["O", 0.1717, 0.8401, 0.6206], ["O", 0.7051, 0.4078, 0.7318], ["Ga", 0.3855, 0.0198, 0.7036], ["O", 0.7037, 0.1491, 0.7654], ["La", 0.6453, 0.0663, 0.8696], ["O", 0.8532, 0.8676, 0.9234], ["Ga", 0.9482, 0.2408, 0.8395], ["Ga", 0.5037, 0.8334, 0.6368], ["Ga", 0.7019, 0.7136, 0.9432], ["O", 0.1085, 0.0958, 0.7542], ["Ga", 0.8136, 0.9778, 0.6412], ["Ga", 0.0024, 0.8464, 0.9407], ["O", 0.5227, 0.7969, 0.8567], ["O", 0.7756, 0.2877, 0.9083], ["Ga", 0.7131, 0.246, 0.7342], ["La", 0.4692, 0.8447, 0.9328], ["O", 0.0058, 0.0672, 0.6954], ["O", 0.328, 0.5706, 0.8232], ["O", 0.4589, 0.6576, 0.7181], ["O", 0.7443, 0.3948, 0.8038], ["Ga", 0.3367, 0.3926, 0.6371], ["O", 0.0315, 0.518, 0.6199], ["O", 0.666, 0.3367, 0.6198], ["O", 0.1166, 0.2912, 0.8539], ["O", 0.5335, 0.002, 0.622], ["O", 0.1845, 0.5774, 0.9166], ["O", 0.9344, 0.3529, 0.6687], ["Ga", 0.7408, 0.2239, 0.8026], ["O", 0.8344, 0.6481, 0.7684], ["O", 0.6637, 0.8493, 0.6194], ["O", 0.9786, 0.5658, 0.7143], ["Ga", 0.8349, 0.0242, 0.9341], ["O", 0.84, 0.9043, 0.7919], ["O", 0.4019, 0.0397, 0.6654], ["Ga", 0.3995, 0.5494, 0.7901], ["Ga", 0.6718, 0.3555, 0.892], ["O", 0.6596, 0.8402, 0.9616], ["O", 0.1801, 0.8422, 0.8725], ["Ga", 0.0776, 0.6295, 0.9378], ["O", 0.9648, 0.9594, 0.6258], ["O", 0.4335, 0.0312, 0.9109], ["O", 0.3353, 0.6964, 0.6207], ["Ga", 0.6487, 0.4764, 0.637], ["O", 0.5743, 0.1157, 0.7112], ["Ga", 0.8139, 0.302, 0.9449], ["O", 0.8286, 0.3089, 0.846], ["Ga", 0.0074, 0.4193, 0.7033], ["O", 0.1331, 0.7896, 0.9604], ["O", 0.4079, 0.0379, 0.7673], ["O", 0.8415, 0.6997, 0.9625], ["O", 0.3219, 0.2208, 0.6233], ["O", 0.3353, 0.1822, 0.9599], ["O", 0.1491, 0.0029, 0.9189], ["Ga", 0.6444, 0.763, 0.699], ["O", 0.9731, 0.4679, 0.9599], ["O", 0.017, 0.8099, 0.7237], ["La", 0.2865, 0.4873, 0.8696], ["Ga", 0.1507, 0.8002, 0.8343], ["Ga", 0.6897, 0.5186, 0.7906], ["Ga", 0.3351, 0.6174, 0.6847], ["Ga", 0.4256, 0.2633, 0.8502], ["O", 0.8693, 0.1757, 0.6204], ["O", 0.3276, 0.8554, 0.8205], ["O", 0.8437, 0.0665, 0.8557], ["O", 0.1704, 0.3199, 0.9635], ["O", 0.5088, 0.4645, 0.7857], ["O", 0.3537, 0.4703, 0.6698], ["La", 0.0245, 0.0518, 0.8777], ["Ga", 0.1181, 0.7406, 0.7011], ["O", 0.8102, 0.6404, 0.6241], ["O", 0.5976, 0.626, 0.9109], ["O", 0.4815, 0.01, 0.9629], ["O", 0.1913, 0.4785, 0.7102], ["O", 0.2712, 0.137, 0.8702], ["La", 0.9022, 0.0865, 0.7682], ["Ga", 0.8339, 0.4768, 0.8388], ["O", 0.7718, 0.6353, 0.8211], ["O", 0.5115, 0.5045, 0.6202], ["O", 0.0132, 0.1557, 0.92], ["O", 0.9808, 0.6885, 0.9164], ["Ga", 0.2322, 0.4769, 0.9414], ["Ga", 0.4349, 0.7678, 0.8231], ["Ga", 0.1685, 0.6888, 0.6367], ["O", 0.6795, 0.9785, 0.9121], ["O", 0.709, 0.6351, 0.7104], ["Ga", 0.5902, 0.4427, 0.7073], ["O", 0.6578, 0.2952, 0.9619], ["O", 0.2716, 0.4243, 0.7654], ["O", 0.6146, 0.3979, 0.6714], ["Ga", 0.0044, 0.3488, 0.6358], ["O", 0.7564, 0.0563, 0.6677], ["O", 0.9178, 0.2384, 0.8018], ["Ga", 0.4851, 0.4507, 0.9271], ["Ga", 0.9046, 0.7881, 0.7987], ["La", 0.3422, 0.2224, 0.7668], ["O", 0.2556, 0.0753, 0.706], ["La", 0.6735, 0.686, 0.8629], ["Ga", 0.8967, 0.7779, 0.651], ["O", 0.196, 0.661, 0.6727], ["O", 0.5304, 0.32, 0.9172], ["O", 0.3009, 0.839, 0.7166], ["O", 0.9103, 0.8127, 0.8669], ["O", 0.4807, 0.7483, 0.7856], ["Ga", 0.4814, 0.1621, 0.9425], ["Ga", 0.847, 0.0771, 0.7005], ["Ga", 0.4226, 0.0391, 0.8056], ["La", 0.2026, 0.0419, 0.6567], ["O", 0.5042, 0.7773, 0.6721], ["Ga", 0.1552, 0.157, 0.943], ["O", 0.421, 0.3679, 0.7239], ["O", 0.4661, 0.4441, 0.8573], ["O", 0.3898, 0.1829, 0.8144], ["O", 0.7173, 0.9259, 0.7221]]}, "definitions": "The barrier for holes is the channel's valence edge less the insulator's, and that for electrons is the insulator's conduction edge less the channel's. By our own rule, the glass's valence edge passes over one filled level for every 20 anions, which in oxides usually puts it 0.2 to 0.7 eV under the highest, and with nitrogen can put it further. Its conduction edge passes over up to as many empty levels that are spread over fewer than ten atoms.", "run_times": ["r²SCAN and HSE06 on the channel's crystal (4 atoms): 11 s on 16 vCPUs (Intel Xeon).", "melt, quench and vibrations of the glass with PET-MAD, 6 runs (115 atoms): 2,805 to 3,115 s each on 4 vCPUs (AMD EPYC).", "r²SCAN relaxation of the glass in the DFT code, 6 runs (115 atoms): 160 to 260 s each on 16 vCPUs (AMD EPYC, Intel Xeon).", "levels of the glass in the DFT code, once with HSE06 and twice with dielectric-dependent PBE0, 6 runs (115 atoms): 448 to 508 s each on 16 vCPUs (AMD EPYC).", "melt and quench of the insulator on the channel with PET-MAD, 10 runs (302 atoms): 1,049 to 3,264 s each on 16 vCPUs (AMD EPYC, Intel Xeon).", "r²SCAN relaxation of the stack in the DFT code, 10 runs (392 atoms): 477 to 1,492 s each on 16 vCPUs (AMD EPYC, Intel Xeon)."]}